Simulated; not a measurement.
{"formula": "MgAsSe3", "space_group": "R-3", "property": "Bader charges", "method": {"name": "r²SCAN+rVV10, with Bader's analysis of the density", "program": "our DFT code", "known_error": "In our tests on over 100 crystals, our DFT code's and VASP's mean charges of an element differed by 0.01 e in the median, and by about 0.3 e at most, in perchlorates, where our DFT code's match a calculation with all the electrons."}, "notes": ["A Bader charge is not an oxidation state: in a salt it's usually smaller, and in an alloy it also counts how the atoms share the space.", "Our own script averages the atoms' charges, and gives any maximum of the density on a bond between two like atoms of a non-metal or metalloid to those atoms.", "The remaining notes are on the crystal's structure and ground state.", "The gap in r²SCAN+rVV10 is typically 20 to 30% too narrow, by our tests."], "values": {"mean_charges_e": {"Mg": 1.67, "As": 0.52, "Se": -0.73}, "mean_basin_volumes_Å3": {"Mg": 6.2, "As": 17.8, "Se": 33.4}}, "structure": {"cell": {"a": 6.5, "c": 20.369}, "sites": [["Mg", "6c", 0, 0, 0.1672], ["As", "6c", 0, 0, 0.4405], ["Se", "18f", 0.0018, 0.3468, 0.5861]], "relaxed_in": "r²SCAN+rVV10", "starting_structure": "a calculated one from the Alexandria database"}, "ground_state": {"method": "r²SCAN+rVV10", "program": "our DFT code", "energy_above_hull_meV_per_atom": 53, "magnetic_order": "none"}, "run_times": {"this_property": ["Our DFT code, r²SCAN+rVV10 single point with Bader charges (10 atoms, 196 k-points): 29 s on 4 vCPUs (Intel Xeon)."]}}